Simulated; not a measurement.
{"fragment": "cyclo[CCHCHCHCH]", "formula": "C5H4", "face": "Al₃Ti(110)", "about": "Part of a network of reactions for the thermal atomic layer deposition of Al3Ti on itself. The slab was cut from the crystal at rev-vdW-DF2's lattice (a = 3.833, c = 8.610 Å), and is 8.1 Å thick, with its lowest 57% of atoms held and Al outermost. In rev-vdW-DF2 it had the lowest surface energy of 23 endings of 9 low-index faces that aren't polar, each in its smallest cell, at chemical potentials midway between those of the film's equilibria with its two neighbouring solids. In rev-vdW-DF2's tests of this slab with Cl, CO and an adatom, a finer k-mesh than the energies' moved an energy of adsorption by up to 0.03 eV (1.9%), a wider cell (where the site was the same) by 0.007 eV (0.5%), and more held layers by 0.07 eV (4.5%), where the percentages are of those energies' mean size.", "method": "Plane-wave PAW DFT. rev-vdW-DF2 made the structures and vibrations, from starts that learned potentials proposed, and r²SCAN+rVV10, optB88-vdW and RPBE are single points on those structures. optB88-vdW is close kin to rev-vdW-DF2, so their agreement shows little, and RPBE has no dispersion, so it binds large fragments too weakly. A star marks what is adsorbed. Each fragment is alone in its cell on a clean face, where a film that grows is crowded and rough. Energies are electronic, with no zero-point energy unless they say so. The slab is Al66Ti18, with its lowest 48 atoms held, in a cell of 1.40 nm² by 25 Å, with a dipole correction. Its k-mesh is 2×2 shifted for structures and 3×3 shifted for energies, which are extrapolated from a Gaussian smearing of 0.2 eV. Each energy had a search for lower electronic states. rev-vdW-DF2's also tested for a magnet, and the other methods have spin only where it found one. Free molecules and solids were relaxed in rev-vdW-DF2 too, in cells and meshes of their own, and each method has one cutoff for them and the slab. Atoms count as bonded within 1.22 times the sum of their covalent radii plus 0.1 Å, and hollows of different stacking aren't told apart. Wavenumbers are with the slab held still, so by the reduced mass the stretch of a bond to one of its atoms is too low, by up to about half where that atom is much the lighter.", "search": "The learned potential PET-MAD relaxed 112 starts, which were made by docking it at random sites. It then tried 96 changes to the lowest. Another learned potential relaxed 144 more starts. DFT relaxed 5 of the proposed structures.", "known_errors": ["Against 9 binding energies of H, O and small molecules on Ru, Rh and Ir, derived from measurements, the mean absolute error was 0.33 eV (29% of the mean size) in rev-vdW-DF2, 0.49 (43%) in r²SCAN+rVV10, 0.33 (29%) in optB88-vdW and 0.29 (25%) in RPBE. In rev-vdW-DF2, all of them were too strong. RPBE's error is mostly that of NH₃ and two alkanes, which it binds too weakly or not at all. In rev-vdW-DF2, 7 differences between them of over 0.2 eV (0.61 on average) were 25% off, and 100% had the right sign. So rev-vdW-DF2 missed our pass mark (0.2 eV and 25%, with differences under 50% off and 85% right in sign). Trends between faces are barely tested. No measured case had a halogen, a precursor or a large ligand, or was on Mo or a compound.", "A random 75 early fragments were searched again, about three times as hard and from another seed. In rev-vdW-DF2 that found a state over 0.1 eV lower (3% of a mean formation energy) in 6 of them, by at most 0.8 eV. The larger ones among them had had about 50 to 65 starts on PET-MAD, where later ones have 112."], "formation_energy_eV": {"reaction": "5 CH4(g) → cyclo[CCHCHCHCH]* + 8 H2(g)", "rev-vdW-DF2": 5.83, "r²SCAN+rVV10": 6.61, "optB88-vdW": 5.73, "RPBE": 7.1, "range": "1.37 eV, 22% of their mean size (0.88 eV without RPBE)", "signs": "agree"}, "in_rev-vdW-DF2": {"bonded": "C to 2 Al; C to 1 Al", "bonds_to_the_slab_Å": {"C1–Al(s)": [1.97, 2.27], "C2–Al(s)": [2.12]}, "own_bonds_Å": {"C1–C2": 1.48, "C2–H3": 1.09, "C2–C4": 1.42, "C4–H5": 1.09, "C4–C6": 1.4, "C6–H7": 1.09, "C1–C8": 1.43, "C6–C8": 1.41, "C8–H9": 1.09}, "bader_charge_e": -1.49, "bader_charges_e": {"C1": -0.98, "C2": -0.42, "H3": 0.04, "C4": -0.05, "H5": 0.03, "C6": -0.05, "H7": 0.03, "C8": -0.08, "H9": -0.0}, "work_function_eV": {"clean": 4.3, "with_it": 4.32}, "largest_move_of_a_slab_atom_Å": 0.24, "poses_and_their_eV_above_it_on_the_structures_mesh": [["C to 2 Al; C to 1 Al", 0.0], ["C to 2 Al; C to 1 Al (×4)", 0.07], ["C to 2 Al and 1 Ti; C to 1 Al and 1 Ti; C to 1 Al (×2)", 0.23], ["C to 2 Al and 1 Ti; C to 1 Al (×2)", 0.26]], "structure_Å": "C1 0.00 0.00 1.46; C2 1.10 -0.76 2.10; H3 1.15 -1.85 2.12; C4 1.72 0.09 3.05; H5 2.54 -0.20 3.71; C6 1.09 1.34 3.03; H7 1.34 2.19 3.65; C8 0.05 1.29 2.08; H9 -0.67 2.09 1.89; Al(s) -1.28 -0.66 0.13; Al(s) 1.70 -0.56 0.08"}, "run_times": ["a search for a fragment's poses with the learned potential PET-MAD (93 atoms): 605 s on 16 vCPUs (Intel Xeon).", "relaxations with a learned potential, and not DFT (93 atoms): 18 s on one shared H100.", "rev-vdW-DF2 relaxation of a slab, 6 runs (84 to 93 atoms): 22 to 177 s each on 16 vCPUs (AMD EPYC).", "rev-vdW-DF2 single point on a slab, with a search for lower electronic states, 4 runs (84 to 93 atoms): 16 to 228 s each on 16 vCPUs (AMD EPYC).", "r²SCAN+rVV10 single point on a slab, with a search for lower electronic states, 2 runs (84 to 93 atoms): 87 to 105 s each on 16 vCPUs (AMD EPYC).", "optB88-vdW single point on a slab, with a search for lower electronic states, 2 runs (84 to 93 atoms): 23 to 128 s each on 16 vCPUs (AMD EPYC, Intel Xeon).", "RPBE single point on a slab, with a search for lower electronic states, 2 runs (84 to 93 atoms): 21 to 99 s each on 16 vCPUs (AMD EPYC, Intel Xeon).", "rev-vdW-DF2 force constants of an adsorbate by finite differences in the DFT code, 2 runs (93 atoms): 1,535 to 3,748 s each on 16 vCPUs (Intel Xeon)."]}